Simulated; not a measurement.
{"material": "amorphous C₅₆H₄₄ at 1.587 g/cm³", "nominal_atomic_percent": {"C": 56.0, "H": 44.0}, "how_its_cells_were_made": "Learned potentials (NEPs) cooled 6 melts of about 146 atoms (starting temperature 4000 K) at 8.8 to 35 K/ps, at the stated density. Of several coolings of each, the amorphous one of lowest energy was annealed by the learned potential PET-MAD. The amorphous ones were 6 from NEP89. VASP, in r²SCAN+rVV10 without spin, then relaxed each glass's atoms at 0 K. Springs hindered gas molecules from forming while it was hot. The density is an input. So fast a quench leaves far more dangling bonds than a real film has, and the composition may really crystallise or unmix.", "remarks": ["Some of these results are doubtful; see the notes after them."], "cell": "Number 5 of 6. One cell's values scatter about the glass's.", "atoms_in_the_cell": {"C": 81, "H": 64}, "structure": {"method": "A learned potential's quench, last relaxed in r²SCAN+rVV10 by our DFT code.", "cubic_cell_side_angstrom": 10.277, "positions_angstrom": {"C": [[3.1, 4.85, 0.84], [9.88, 9.57, 3.63], [1.84, 0.71, 9.72], [6.59, 7.94, 2.8], [8.87, 3.41, 1.28], [3.44, 3.06, 3.32], [1.7, 8.23, 5.67], [2.29, 5.07, 7.85], [5.1, 7.1, 7.4], [3.26, 5.09, 4.59], [3.12, 5.66, 6.97], [1.38, 10.22, 0.53], [0.15, 9.66, 2.34], [10.2, 9.22, 7.93], [3.02, 1.84, 2.71], [6.71, 8.74, 8.35], [1.37, 2.01, 9.35], [1.06, 4.49, 7.35], [0.92, 3.16, 7.19], [9.71, 2.45, 0.61], [6.47, 9.75, 7.32], [4.77, 3.34, 7.89], [3.96, 7.84, 4.7], [7.93, 8.43, 2.56], [2.63, 0.19, 8.62], [0.76, 2.51, 4.77], [6.07, 5.12, 9.08], [6.62, 1.38, 5.08], [4.16, 9.31, 4.57], [0.54, 8.41, 9.13], [3.38, 6.15, 0.93], [10.03, 6.76, 4.99], [2.71, 7.42, 5.26], [1.19, 0.23, 1.94], [5.34, 2.33, 2.2], [9.05, 3.22, 6.06], [0.02, 0.26, 4.5], [1.76, 1.17, 2.86], [7.3, 0.83, 1.83], [4.54, 5.5, 4.18], [0.5, 9.13, 0.15], [7.4, 6.86, 4.89], [1.64, 2.21, 7.99], [8.55, 8.45, 1.35], [5.02, 2.4, 9.06], [6.25, 0.8, 7.53], [2.67, 3.96, 4.07], [5.3, 4.64, 3.38], [2.58, 7.12, 1.72], [9.89, 8.95, 1.23], [7.52, 9.02, 9.43], [1.2, 3.74, 4.04], [0.49, 2.86, 10.14], [8.76, 7.18, 4.28], [7.21, 6.83, 0.09], [6.28, 7.29, 3.95], [6.03, 1.71, 6.42], [4.91, 6.9, 4.33], [7.57, 3.28, 1.74], [2.47, 1.1, 7.44], [2.59, 5.96, 5.57], [4.25, 1.33, 2.03], [6.69, 2.17, 1.87], [8.41, 3.88, 7.24], [4.78, 3.42, 2.97], [5.39, 2.88, 6.6], [9.79, 8.29, 6.87], [6.19, 1.43, 8.89], [0.34, 7.77, 5.94], [5.13, 4.79, 8.15], [7.75, 8.09, 0.18], [3.49, 9.45, 8.71], [9.41, 4.8, 1.32], [8.68, 8.68, 3.83], [0.91, 1.32, 4.1], [6.14, 7.43, 8.27], [4.5, 5.86, 7.43], [6.49, 6.46, 9.24], [0.04, 2.79, 6.04], [4.36, 0.13, 1.42], [0.08, 6.97, 9.25]], "H": [[7.48, 0.44, 0.84], [3.51, 9.74, 1.38], [3.69, 3.34, 7.69], [0.93, 3.59, 2.99], [8.46, 4.98, 7.15], [0.7, 9.89, 7.57], [8.01, 9.98, 9.49], [2.64, 4.85, 8.85], [3.32, 9.75, 4.03], [2.15, 7.89, 1.07], [0.48, 6.58, 4.2], [4.2, 9.82, 5.54], [5.81, 8.08, 2.06], [9.45, 1.4, 0.64], [9.29, 6.85, 9.39], [3.19, 7.63, 2.46], [3.43, 1.43, 7.03], [3.6, 8.86, 9.61], [7.14, 1.96, 9.07], [4.13, 1.81, 9.24], [6.67, 0.12, 2.36], [9.82, 0.38, 5.47], [3.72, 4.16, 0.28], [8.9, 3.62, 8.18], [6.24, 5.02, 3.04], [0.34, 6.45, 8.34], [2.26, 4.42, 1.37], [8.78, 7.9, 6.93], [4.13, 9.23, 7.88], [5.28, 10.06, 0.97], [5.3, 3.56, 5.76], [4.66, 7.87, 6.79], [1.76, 6.63, 2.24], [0.62, 6.5, 10.07], [0.38, 5.12, 6.81], [8.26, 0.87, 2.34], [1.96, 0.64, 6.59], [0.65, 4.6, 4.4], [4.24, 6.54, 0.39], [8.47, 3.18, 5.14], [7.26, 7.33, 5.87], [9.37, 9.84, 8.25], [8.86, 5.42, 2.02], [8.79, 6.59, 3.36], [5.06, 9.53, 4.01], [7.36, 3.64, 7.29], [9.35, 5.27, 0.34], [5.18, 2.95, 9.98], [8.03, 9.18, 4.55], [1.59, 8.31, 8.85], [7.65, 1.02, 5.19], [6.1, 0.67, 9.65], [9.81, 5.8, 5.46], [7.38, 6.11, 0.87], [1.87, 9.3, 5.72], [7.31, 5.78, 5.08], [0.67, 3.92, 10.02], [6.06, 0.62, 4.55], [6.41, 9.38, 6.3], [7.13, 4.24, 1.95], [0.18, 4.83, 1.62], [1.55, 5.7, 5.61], [6.51, 4.37, 9.72], [6.64, 2.26, 4.45]]}}, "density": {"method": "It's an input.", "g_per_cm3": 1.59}, "pressure": {"method": "The static pressure at that density, in r²SCAN+rVV10 by our DFT code.", "known_error": "It was within 1.5 GPa of VASP's in 19 films. It depends on the quench, and isn't a prediction of a deposited film's stress.", "gpa": 3.5}, "thermal_conductivity": {"method": "Calculated by the harmonic theory of Allen and Feldman, in r²SCAN+rVV10 without spin, by our plane-wave PAW DFT code. That relaxed the cell's atoms again at its volume, to 0.003 eV/Å, and found its force constants by perturbation theory, at 500 eV and the k-point (¼, ¼, ¼). They were interpolated to 4×4×4 wavevectors, with the long-ranged forces of the Born charges. A mode's diffusivity sums its couplings to the others by the heat flux, and we gave that sum's delta function a Gaussian's standard deviation of 2.4 meV, which is four spacings of the lower half of the modes. The modes have Bose–Einstein statistics, and the structure is frozen at every temperature. Anharmonicity, the long free paths of sound waves, any electrons' heat and a film's interfaces are left out.", "known_error": "It failed its check, and can read far too low. For 17 films of silicon nitride, silicon and carbon at room temperature, it gave a median 0.7 of the measured value, and 0.4 to 1.0 for eight in ten. It told them apart no better than one constant does. Hydrogenated silicon came out at a third of the measured value, and a bulk diamond-like carbon at under a tenth. Three carbon films read 0.8 to 1.5 at room temperature, and 0.4 to 0.9 at 100 K.", "at_300_k_w_per_m_k": 0.814, "along_x_y_and_z_at_300_k_w_per_m_k": [0.892, 0.854, 0.698], "by_temperature_w_per_m_k": {"100 K": 0.348, "150 K": 0.507, "200 K": 0.633, "250 K": 0.733, "300 K": 0.814, "400 K": 0.936, "500 K": 1.02, "600 K": 1.08}}, "dielectric_response": {"method": "Perturbation theory in r²SCAN+rVV10 by our DFT code, on a shifted 2×2×2 mesh, with the ions' part from the harmonic modes at Γ. One soft mode can dominate that part in a cell.", "known_error": "These weren't checked against measurements, and defect levels in a quenched cell's gap can inflate them. In 16 cells the electronic constant was a median 7% above that of a method in VASP, and the static one 11%. In this cell, the program warned that the k-points may be too few for this response.", "electronic_dielectric_constant": 6.62, "static_dielectric_constant": 7.03, "mean_born_charges_e": {"C": -0.03, "H": 0.04}}, "notes_on_the_results": {"remarks": ["The cells together hold free molecules, which a real film might lose: 1 C3H6, 1 CH4."]}, "run_times": ["r²SCAN+rVV10 relaxation, perturbation theory with a field and Allen–Feldman sums in our DFT code (145 atoms): 859 s on 16 vCPUs (AMD EPYC)."]}